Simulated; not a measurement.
{"formula": "Zr3Ru2", "space_group": "P4/mmm", "property": "Bader charges", "method": {"name": "r²SCAN, with Bader's analysis of the density", "program": "our DFT code", "known_error": "In our tests on over 100 crystals, our DFT code's and VASP's mean charges of an element differed by 0.01 e in the median, and by about 0.3 e at most, in perchlorates, where our DFT code's match a calculation with all the electrons."}, "notes": ["Sites are numbered by element in the order of the structure's list, and are given only where an element's atoms differ by 0.05 e or more.", "A Bader charge is not an oxidation state: in a salt it's usually smaller, and in an alloy it also counts how the atoms share the space.", "Our own script averages the atoms' charges, and gives any maximum of the density on a bond between two like atoms of a non-metal or metalloid to those atoms.", "Electrons between the atoms, as in an electride, count as an atom's unless the density has a maximum there."], "structure": {"cell": {"a": 3.266, "c": 17.265}, "sites": [["Zr", "1a", 0, 0, 0], ["Zr", "1d", 0.5, 0.5, 0.5], ["Zr", "2g", 0, 0, 0.189], ["Zr", "2g", 0, 0, 0.3771], ["Ru", "2h", 0.5, 0.5, 0.0943], ["Ru", "2h", 0.5, 0.5, 0.2827]], "relaxed_in": "r²SCAN", "starting_structure": "a calculated one from the Alexandria database"}, "values": {"mean_charges_e": {"Zr": 1.07, "Ru": -1.61}, "charges_of_unlike_sites_e": {"Zr1": 1.56, "Zr2": -0.05, "Zr3": 1.55, "Zr4": 0.9, "Ru1": -1.56, "Ru2": -1.65}, "mean_basin_volumes_Å3": {"Zr": 16.0, "Ru": 22.1}}, "ground_state": {"method": "r²SCAN", "program": "our DFT code", "energy_above_hull_meV_per_atom": 12, "magnetic_order": "none"}, "run_times": {"this_property": ["Our DFT code, r²SCAN single point with Bader charges (10 atoms, 484 k-points): 15 s on 4 vCPUs (AMD EPYC)."]}}